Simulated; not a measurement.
{"material": "amorphous SiO₂/largely crystalline HfO₂ with an oxide layer of 50% Dy and 50% Gd, at 3.6×10¹⁴ cations/cm²", "family": "thinner and thicker dipole layers between amorphous silica and largely crystalline hafnia", "design": {"dopant": "Dy", "codopant": "Gd", "share": 50, "cations": 4}, "added_cations_1e14_per_cm2": {"Dy": 1.81, "Gd": 1.81}, "method": "Learned potentials made this structure. NEP89 quenched the two films, and PET-MAD relaxed them, and then, with every mass set to 25 u, melted the middle of the stack at 5000 K, held it at 3200 K for 4.5 ps, cooled it to 1400 K in 9 ps and then to 100 K, and relaxed it. r²SCAN in VASP at 420 eV (PAW, Γ point, dipole correction) then relaxed it for up to 12 steps, towards 0.12 eV/Å. Atoms tagged 0 stayed where the potentials put them, and those tagged 2 moved as one body. A threshold shift is the vacuum step of a blank, which is the same stack with a layer of HfO₂, less this stack's. The learned potential is poor for open 4f shells, so it melted Y in place of Dy, and only the DFT relaxation tells the two apart. There Dy is trivalent, with its 4f electrons held in the core, so their levels are left out of the gap. The learned potential is poor for open 4f shells, so it melted Y in place of Gd, and only the DFT relaxation tells the two apart. There Gd is trivalent, with its 4f electrons held in the core, so their levels are left out of the gap. Our DFT code has no PAW file of Eu, Gd or Yb with 4f in the core, so VASP calculated these cells. The undoped ones are our DFT code's. The blank's layer has as many cations as this one. What HSE06 adds to the blank is taken from a blank with eight. No cell was tested for whether bonds still join the silica to the hafnia.", "check_against_measurements": "At this dose the method failed its check. With La, Al and Y, mean shifts from the blank were 0.165 V off, where predicting no shift gives 0.166, though the three came out in the measured order. From the stack with no layer, which wasn't the check's zero, they were 0.05 V off. The measured values were interpolated or scaled from other doses, and the other elements and quantities are unchecked at this one. Measured with Dy alone, in other stacks: about −0.25 V from a 1 nm cap, of which an unknown share reached the interface (Van Elshocht et al., Journal of Vacuum Science and Technology B 27, 209, 2009). Measured with Gd alone, in other stacks: about −0.35 V from a cap of unknown dose, though +0.11 V without the gate's silicon overlayer (Caraveo-Frescas et al., Applied Physics Letters, 2012).", "limits": "There is no silicon channel, gate metal or fixed charge, and the layer was put at the interface by hand. The potentials have no explicit long-range electrostatics. PET-MAD's energies favour large dipoles more than r²SCAN's do, so it probably exaggerates differences between layers. The slab's free faces can set its gap. The melt's height is fixed by an assumed volume for each oxide, which the added thickness mostly repeats.", "note": "This is one small glass. Its step scatters from glass to glass by 0.6 to 1.2 V, depending on the layer, so only the mean of many is a prediction. A state's shares are of its weight inside VASP's PAW spheres, and another division would give other shares.", "caution": "Some of these results are doubtful; see the notes after them.", "zero_of_the_shifts": "The blank only adds HfO₂ to HfO₂, which should shift nothing, yet its vacuum step lies 0.21 ± 0.05 V from that of the stack with no layer, for an unknown cause. So the zero of these shifts is unsure by about that much, and those from the blank were mostly more negative than the measured ones.", "threshold_shift_of_all_cells_V": {"mean": -0.305, "standard_error": 0.072, "cells": 127, "mean_from_the_stack_with_no_layer": -0.09}, "r2SCAN": {"vacuum_step_hafnia_less_silica_eV": -2.058, "slab_gap_eV": 3.868, "highest_filled_state_shares": {"O": 0.94, "Si": 0.0, "Hf": 0.03, "Dy": 0.01, "Gd": 0.01}, "lowest_empty_state_shares": {"O": 0.16, "Si": 0.0, "Hf": 0.83, "Dy": 0.0, "Gd": 0.0}, "threshold_shift_V": 1.398, "largest_force_left_eV_per_angstrom": 0.098, "dopants": {"Dy": {"effective_coordination_number": 4.89, "oxygen_bond_angstrom": 2.248, "share_of_its_oxygens_on_Si": 0.4, "share_of_its_oxygens_on_Hf": 0.8}, "Gd": {"effective_coordination_number": 5.52, "oxygen_bond_angstrom": 2.317, "share_of_its_oxygens_on_Si": 0.18, "share_of_its_oxygens_on_Hf": 0.91}}, "Si_O_Si_bridges": 43, "oxygens_on_one_Si": 10, "O_O_bonds": 0}, "structure_from_the_learned_potentials": {"cell_angstrom": [10.5, 10.5, 28.0], "elements": "O O Si O O Si O O O O Si Si O Si O O Si Si Si O Si O O O Si Si O O O O Si Si O O O O Si O O O O O Si O Si Si O Si O O O O Si O O O O O O O O Si O Si Si Si O O Si O O O O O Hf O O O O O O Hf Hf Hf Hf O Hf Hf O O O O O O O Hf O Hf O O O O O O Hf O Hf Hf O O Hf O Hf O O O O O Hf Hf Hf O O Hf O O O Hf O O O Hf Hf O O Hf O O O O Hf Hf O O Dy O Gd O Gd Dy O O O O", "tags": "1001110011011110011100101001010001101000000101000011000101100111111101012112212121111221111122222121122112221122212211111111222211122122121122221111111111", "positions_angstrom": [[6.92, 4.668, 13.993], [4.109, 6.675, 7.456], [1.584, 4.051, 7.979], [8.838, 9.3, 12.34], [6.113, 5.214, 11.642], [6.108, 5.211, 15.258], [2.352, 7.379, 5.703], [8.678, 5.124, 7.596], [2.794, 2.021, 9.907], [8.794, 3.377, 9.722], [1.629, 8.667, 6.423], [6.225, 3.958, 12.673], [10.165, 6.934, 12.09], [1.505, 8.801, 9.621], [6.43, 10.272, 12.24], [1.655, 8.47, 8.05], [7.398, 9.168, 8.512], [3.479, 7.404, 11.369], [7.893, 10.251, 11.437], [4.929, 3.255, 13.297], [3.836, 0.393, 6.281], [2.869, 3.189, 7.511], [2.97, 6.442, 12.548], [0.127, 3.354, 7.815], [5.338, 7.429, 15.714], [7.943, 5.652, 6.232], [7.91, 9.407, 5.412], [0.08, 9.017, 10.388], [6.96, 10.434, 7.592], [2.162, 7.618, 10.467], [5.672, 6.67, 7.876], [6.789, 10.482, 5.971], [5.194, 10.15, 5.731], [2.373, 10.122, 9.792], [4.155, 8.781, 11.879], [5.534, 3.272, 6.637], [10.204, 8.535, 11.923], [0.074, 8.82, 5.935], [6.182, 8.06, 8.571], [6.534, 6.389, 6.544], [7.602, 4.289, 5.36], [2.514, 9.981, 6.029], [3.943, 3.288, 6.282], [4.801, 0.37, 10.322], [9.007, 8.393, 6.138], [4.819, 10.244, 11.8], [3.984, 0.674, 7.886], [2.973, 6.073, 6.45], [8.116, 2.613, 7.263], [3.692, 1.853, 5.527], [9.695, 3.248, 12.355], [1.729, 4.302, 9.605], [9.042, 3.619, 8.111], [3.614, 4.779, 5.628], [7.008, 1.477, 5.327], [4.531, 6.745, 10.376], [8.846, 6.849, 5.585], [2.306, 3.253, 12.162], [7.142, 2.936, 11.852], [8.65, 8.45, 7.736], [5.913, 5.393, 8.844], [3.493, 0.697, 9.415], [8.66, 1.116, 11.133], [8.65, 2.749, 11.252], [2.704, 3.46, 10.613], [5.216, 5.3, 10.312], [0.844, 8.83, 13.116], [4.194, 4.075, 10.411], [7.038, 2.917, 6.097], [7.656, 9.542, 10.02], [1.665, 5.462, 7.201], [4.127, 0.592, 12.993], [0.56, 6.057, 22.667], [6.794, 6.613, 15.799], [2.172, 3.502, 18.628], [8.2, 7.798, 20.658], [5.48, 0.803, 20.853], [1.456, 9.405, 18.991], [8.245, 2.546, 22.612], [5.29, 8.712, 14.832], [0.555, 2.557, 22.672], [3.159, 2.39, 13.846], [3.14, 8.347, 18.336], [0.085, 8.058, 18.308], [2.124, 5.478, 16.083], [0.553, 9.559, 22.673], [6.953, 4.297, 22.24], [6.337, 7.344, 18.819], [3.059, 9.683, 16.831], [2.443, 3.829, 14.993], [4.061, 1.405, 15.601], [6.065, 0.789, 17.167], [8.201, 4.295, 20.654], [8.245, 9.543, 22.618], [5.48, 4.302, 20.85], [1.702, 7.808, 22.244], [0.23, 0.805, 20.856], [4.012, 0.836, 17.517], [2.95, 7.814, 20.657], [10.266, 2.518, 19.051], [9.085, 3.542, 16.124], [8.2, 0.794, 20.66], [5.48, 7.806, 20.852], [6.043, 3.992, 16.347], [7.475, 0.376, 18.637], [0.228, 7.807, 20.857], [4.365, 2.553, 21.139], [6.951, 7.798, 22.243], [9.704, 6.343, 18.97], [4.899, 7.668, 17.269], [1.7, 0.807, 22.247], [8.25, 6.042, 22.613], [9.616, 2.552, 21.141], [4.28, 2.571, 18.962], [5.804, 2.551, 22.667], [2.996, 9.559, 22.617], [2.043, 7.377, 15.128], [2.033, 1.624, 17.854], [5.49, 4.223, 18.36], [0.244, 0.605, 18.261], [1.204, 6.724, 13.385], [7.076, 5.59, 18.416], [3.481, 4.482, 17.508], [7.537, 2.377, 16.331], [2.951, 4.305, 20.654], [3.001, 6.058, 22.608], [2.998, 2.56, 22.616], [9.618, 6.051, 21.141], [7.149, 9.003, 18.252], [4.603, 5.979, 15.201], [1.722, 7.03, 17.739], [9.614, 9.554, 21.144], [6.949, 0.798, 22.244], [8.826, 1.008, 17.362], [5.807, 6.051, 22.664], [4.368, 6.054, 21.135], [9.436, 9.715, 19.099], [0.23, 4.302, 20.856], [4.65, 6.104, 19.142], [0.917, 4.49, 17.482], [1.705, 4.305, 22.242], [4.363, 9.555, 21.142], [5.803, 9.55, 22.67], [2.951, 0.812, 20.66], [1.582, 9.72, 15.069], [7.459, 1.464, 14.666], [9.151, 4.345, 18.228], [4.45, 9.714, 19.055], [0.042, 3.232, 14.296], [5.727, 0.278, 14.587], [7.11, 2.855, 18.436], [1.389, 1.349, 14.377], [0.522, 5.366, 14.678], [0.165, 9.512, 16.768]]}, "structure_after_r2SCAN": {"cell_angstrom": [10.5, 10.5, 28.0], "elements": "O O Si O O Si O O O O Si Si O Si O O Si Si Si O Si O O O Si Si O O O O Si Si O O O O Si O O O O O Si O Si Si O Si O O O O Si O O O O O O O O Si O Si Si Si O O Si O O O O O Hf O O O O O O Hf Hf Hf Hf O Hf Hf O O O O O O O Hf O Hf O O O O O O Hf O Hf Hf O O Hf O Hf O O O O O Hf Hf Hf O O Hf O O O Hf O O O Hf Hf O O Hf O O O O Hf Hf O O Dy O Gd O Gd Dy O O O O", "tags": "1001110011011110011100101001010001101000000101000011000101100111111101012112212121111221111122222121122112221122212211111111222211122122121122221111111111", "positions_angstrom": [[7.376, 4.909, 13.781], [4.109, 6.675, 7.456], [1.584, 4.051, 7.979], [8.949, 9.417, 12.338], [6.343, 5.24, 11.526], [6.711, 5.61, 15.045], [2.352, 7.379, 5.703], [8.678, 5.124, 7.596], [2.935, 2.099, 10.002], [8.854, 3.442, 9.698], [1.629, 8.667, 6.423], [6.61, 4.07, 12.596], [10.364, 7.114, 12.22], [1.574, 8.865, 9.608], [6.604, 10.531, 12.166], [1.655, 8.47, 8.05], [7.398, 9.168, 8.512], [3.668, 7.537, 11.368], [8.05, 10.335, 11.359], [5.39, 3.287, 13.267], [3.836, 0.393, 6.281], [2.869, 3.189, 7.511], [3.184, 6.545, 12.533], [0.127, 3.354, 7.815], [6.06, 7.864, 15.473], [7.943, 5.652, 6.232], [7.91, 9.407, 5.412], [0.157, 9.061, 10.383], [6.96, 10.434, 7.592], [2.336, 7.767, 10.496], [5.672, 6.67, 7.876], [6.789, 10.482, 5.971], [5.194, 10.15, 5.731], [2.377, 10.228, 9.757], [4.348, 8.888, 11.952], [5.534, 3.272, 6.637], [10.356, 8.703, 11.962], [0.074, 8.82, 5.935], [6.182, 8.06, 8.571], [6.534, 6.389, 6.544], [7.602, 4.289, 5.36], [2.514, 9.981, 6.029], [3.943, 3.288, 6.282], [4.855, 0.406, 10.326], [9.007, 8.393, 6.138], [4.968, 10.37, 11.836], [3.984, 0.674, 7.886], [2.973, 6.073, 6.45], [8.116, 2.613, 7.263], [3.692, 1.853, 5.527], [10.056, 3.281, 12.155], [1.744, 4.302, 9.614], [9.042, 3.619, 8.111], [3.614, 4.779, 5.628], [7.008, 1.477, 5.327], [4.721, 6.863, 10.403], [8.846, 6.849, 5.585], [2.451, 3.415, 12.253], [7.471, 2.965, 11.86], [8.65, 8.45, 7.736], [5.913, 5.393, 8.844], [3.546, 0.759, 9.428], [8.896, 1.139, 10.995], [8.92, 2.762, 11.174], [2.753, 3.552, 10.658], [5.299, 5.372, 10.326], [1.056, 9.125, 13.06], [4.211, 4.228, 10.489], [7.038, 2.917, 6.097], [7.697, 9.557, 10.013], [1.665, 5.462, 7.201], [4.293, 0.705, 13.059], [1.362, 6.5, 22.434], [7.494, 7.002, 15.458], [2.905, 3.934, 18.471], [9.002, 8.242, 20.426], [6.281, 1.246, 20.621], [2.225, 9.827, 18.764], [9.046, 2.99, 22.38], [5.981, 9.16, 14.614], [1.356, 3.0, 22.44], [3.578, 2.66, 13.879], [3.891, 8.743, 18.131], [0.846, 8.498, 18.109], [2.745, 5.854, 15.944], [1.354, 10.003, 22.441], [7.754, 4.741, 22.007], [7.083, 7.81, 18.587], [3.78, 10.074, 16.639], [3.091, 4.209, 14.919], [4.659, 1.831, 15.53], [6.749, 1.224, 17.039], [9.002, 4.739, 20.422], [9.046, 9.987, 22.386], [6.281, 4.746, 20.617], [2.504, 8.252, 22.012], [1.031, 1.248, 20.624], [4.696, 1.23, 17.408], [3.752, 8.257, 20.425], [10.957, 2.915, 18.846], [9.682, 3.936, 15.913], [9.002, 1.238, 20.428], [6.281, 8.249, 20.619], [6.676, 4.433, 16.178], [8.207, 0.787, 18.44], [1.029, 8.251, 20.625], [5.166, 2.997, 20.907], [7.752, 8.242, 22.01], [10.467, 6.793, 18.774], [5.689, 8.116, 17.043], [2.502, 1.251, 22.015], [9.051, 6.486, 22.381], [10.417, 2.996, 20.909], [5.024, 3.017, 18.769], [6.605, 2.994, 22.434], [3.797, 10.002, 22.385], [2.528, 7.737, 14.982], [2.762, 2.052, 17.73], [6.199, 4.688, 18.168], [0.969, 1.038, 17.995], [1.492, 7.032, 13.384], [7.792, 6.061, 18.166], [4.169, 4.938, 17.36], [8.143, 2.792, 16.167], [3.752, 4.749, 20.421], [3.802, 6.501, 22.376], [3.8, 3.004, 22.383], [10.419, 6.495, 20.908], [7.955, 9.422, 18.009], [5.236, 6.431, 15.026], [2.479, 7.44, 17.576], [10.415, 9.998, 20.912], [7.751, 1.241, 22.012], [9.509, 1.448, 17.165], [6.608, 6.495, 22.431], [5.169, 6.498, 20.903], [10.221, 10.165, 18.891], [1.031, 4.746, 20.623], [5.389, 6.576, 18.918], [1.617, 4.898, 17.37], [2.507, 4.749, 22.01], [5.165, 9.998, 20.91], [6.604, 9.994, 22.438], [3.752, 1.255, 20.428], [2.233, 10.02, 14.846], [8.052, 1.858, 14.515], [9.844, 4.778, 18.013], [5.228, 10.108, 18.845], [0.514, 3.487, 14.048], [6.256, 0.766, 14.395], [7.8, 3.332, 18.238], [1.855, 1.681, 14.48], [1.051, 5.634, 14.664], [0.878, 9.918, 16.576]]}, "notes_on_the_results": {"known_limit": "Where our DFT code holds a lanthanide's 4f shell in the core, it uses pslibrary's PAW files with an added f projector. That projector was set by agreement with VASP, so a repeat in VASP isn't wholly independent. "}, "run_times": ["melt and quench of 2 cells with the learned potential PET-MAD, 64 runs (154 atoms): 1,922 to 4,210 s each on 4 vCPUs (AMD EPYC, Intel Xeon).", "r²SCAN relaxation in VASP, 128 runs (154 atoms): 624 to 10,352 s each on 16 vCPUs (AMD EPYC, Intel Xeon).", "HSE06 single point in VASP, 4 runs (154 atoms): 999 to 1,909 s each on 16 vCPUs (AMD EPYC, Intel Xeon)."]}